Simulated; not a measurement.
{"formula": "GaVO4", "space_group": "Cmcm", "property": "lattice thermal conductivity", "of": {"temperature_K": 600}, "method": {"name": "the phonons' Boltzmann equation with three-phonon, four-phonon and isotope scattering, and wave-like tunnelling between branches, on forces from r²SCAN", "program": "The DFT code, phono3py 4.13 and FourPhonon 1.3, with our own scripts for the force constants", "known_error": "In our test of r²SCAN near 300 K on 44 crystals that are bonded in three dimensions, it lay typically 13% above single crystals' measured values and 50% above polycrystals', and one in ten was off by a factor of 2."}, "notes": ["The crystal is taken as perfectly ordered, and any mixing of its elements on one kind of site, as in a solid solution, would usually lower the conductivity, and greatly if their masses differ widely.", "The conductivity is a mean over directions, for the perfect lattice as it is at 0 K, whether or not that survives to this temperature.", "The force constants were fitted to the forces in 118 randomly displaced supercells, with Born charges found by perturbation theory with r²SCAN.", "The strongest bonds set the cubic forces' share, which says little of a loosely held atom.", "The carriers' medians are weighted by the heat that each mode carries, and that of the free path needn't be the product of the other two. These medians follow whichever modes still carry the heat, so more scattering can raise them.", "Branches are counted from the lowest at each wavevector.", "The phonons' mesh has 810 wavevectors, and a listed mode's share of the heat is that of all its equivalent wavevectors together. The modes nearest Γ also stand for the longer waves that the mesh misses, so their shares, and those of the lowest frequencies, depend on the mesh.", "Tunnelling between branches is in the conductivity, and is left out of the shares of the heat and of the medians.", "The grains' walls are taken to scatter every phonon. The values by axis within one grain have the bulk crystal's tunnelling.", "An element's sites are numbered in the order in which the structure lists them.", "Wavevectors q are in the reciprocal axes of the conventional cell.", "The remaining notes are on the crystal's structure and ground state.", "In our tests on thirteen oxides of pentavalent V, the gap in r²SCAN was from 13% narrower than the measured one to 30% wider, and more often wider."], "structure": {"cell": {"a": 5.576, "b": 8.194, "c": 6.017}, "sites": [["Ga", "4a", 0, 0, 0], ["V", "4c", 0, 0.3579, 0.25], ["O", "8f", 0, 0.238, 0.0297], ["O", "8g", 0.2338, 0.9794, 0.25]], "relaxed_in": "r²SCAN", "starting_structure": "a calculated one from the Alexandria database"}, "values": {"conductivity_W_per_m_K": 6.0, "conductivity_by_axis_W_per_m_K": {"a": 7.2, "b": 5.6, "c": 5.4}, "isotopically_pure_conductivity_W_per_m_K": 6.1, "conductivity_in_100_nm_grains_W_per_m_K": 4.5, "conductivity_by_axis_within_one_100_nm_grain_W_per_m_K": {"a": 5.2, "b": 4.1, "c": 4.3}, "frequency_below_which_heat_is_carried_in_100_nm_grains_cm-1": {"50%": 102, "90%": 334}, "percent_of_heat_by_the_lowest_three_branches_in_100_nm_grains": 68, "lattice_thermal_diffusivity_mm2_per_s": 1.9, "isochoric_heat_capacity_MJ_per_m3_K": 3.26, "heat_carriers": {"median_free_path_nm": 21, "median_speed_km_per_s": 3.5, "median_lifetime_ps": 5.4, "percent_of_heat_capacity_that_carries_half_the_heat": 0.88}, "frequency_below_which_heat_is_carried_cm-1": {"50%": 79, "90%": 271}, "percent_of_heat_by_frequency_cm-1": {"0 to 50": 26, "50 to 100": 34, "100 to 150": 19, "150 to 200": 6, "200 to 250": 4, "250 to 300": 2, "300 to 350": 2, "350 to 400": 2, "over 400": 5}, "percent_of_heat_by_branch": {"1": 27, "2": 25, "3": 25, "4": 3, "5": 2, "6": 2, "7 to 36": 16}, "modes_that_carry_the_most_heat": [{"branch": 3, "at": "q = (1/9, 0, 0)", "equivalent_wavevectors": 2, "frequency_cm-1": 51, "speed_km_per_s": 7.5, "lifetime_ps": 24, "percent_of_heat": 3.1}, {"branch": 1, "at": "q = (1/9, 0, 0)", "equivalent_wavevectors": 2, "frequency_cm-1": 23, "speed_km_per_s": 3.5, "lifetime_ps": 100, "percent_of_heat": 2.9}, {"branch": 3, "at": "q = (1/9, 1/5, 0)", "equivalent_wavevectors": 4, "frequency_cm-1": 70, "speed_km_per_s": 6.8, "lifetime_ps": 13, "percent_of_heat": 2.6}, {"branch": 3, "at": "q = (0, 1/5, 0)", "equivalent_wavevectors": 2, "frequency_cm-1": 48, "speed_km_per_s": 5.8, "lifetime_ps": 24, "percent_of_heat": 2.4}, {"branch": 1, "at": "q = (0, 1/5, 0)", "equivalent_wavevectors": 2, "frequency_cm-1": 29, "speed_km_per_s": 3.6, "lifetime_ps": 62, "percent_of_heat": 2.4}, {"branch": 2, "at": "q = (1/9, 1/5, 1/9)", "equivalent_wavevectors": 8, "frequency_cm-1": 49, "speed_km_per_s": 4.0, "lifetime_ps": 15, "percent_of_heat": 1.9}, {"branch": 3, "at": "q = (1/9, 1/5, 1/9)", "equivalent_wavevectors": 8, "frequency_cm-1": 79, "speed_km_per_s": 6.3, "lifetime_ps": 6.0, "percent_of_heat": 1.8}, {"branch": 2, "at": "q = (1/9, 0, 1/9)", "equivalent_wavevectors": 4, "frequency_cm-1": 37, "speed_km_per_s": 4.0, "lifetime_ps": 26, "percent_of_heat": 1.7}], "heat_capacity_weighted_anharmonic_linewidth_percent_of_frequency": 3.7, "cubic_forces_at_classical_thermal_displacements_percent_of_harmonic": 19, "four_phonon_percent_of_heat_carrying_phonons_scattering": 8, "tunnelling_percent_of_conductivity": 9}, "ground_state": {"method": "r²SCAN", "program": "dft", "energy_above_hull_meV_per_atom": 0, "magnetic_order": "none"}, "notes_on_the_results": {"notes": ["The conductivity would be 9% higher without four-phonon scattering, and 1% higher in the relaxation-time approximation.", "Our own correction for the longest sound waves, which phono3py's mesh samples poorly, gives 12% of the conductivity.", "Tunnelling isn't calculated again for the mean values without four-phonon scattering, with one isotope of each element and in grains, but is held at 0.54 W/(m K).", "By the fitted force constants, the lowest optical mode at Γ is 158 cm⁻¹, moving the atoms mostly along b, with 77% of its kinetic energy on Ga and 23% on O (22% on O1); and the lowest mode of the waves that double the cell, at q = (1/2, 1/2, 0), is 89 cm⁻¹, moving the atoms mostly along b, with 46% of its kinetic energy on Ga, 30% on O (17% on O1 and 12% on O2) and 25% on V.", "A separate calculation of its harmonic spectrum, by frozen waves, found no imaginary mode at its own wavevectors."]}, "run_times": {"this_property": ["Drawing of randomly displaced supercells: 2 s on 4 vCPUs (AMD EPYC).", "r²SCAN single point, 104 runs: from 11 s (36 atoms, 6 k-points) to 31 s (60 atoms, 6 k-points) on 4 vCPUs (AMD EPYC), summing to 38 min.", "r²SCAN single point, 18 runs: from 10 s (60 atoms, 2×2×2 k-mesh) to 16 s (60 atoms, 12 k-points) on 16 vCPUs (AMD EPYC), summing to 3.8 min.", "r²SCAN DFPT permittivity and Born charges with their ground state (12 atoms, 60 k-points, further k-points of its own for the field's response): 5 s on 16 vCPUs (AMD EPYC).", "phono3py and FourPhonon, phonon Boltzmann transport with three-phonon scattering and randomly sampled four-phonon processes, after a fit of force constants to given forces (12 atoms, 810 three-phonon q-points): 5.2 min on 16 vCPUs (AMD EPYC).", "Together these used 5.0 vCPU-hours."]}}